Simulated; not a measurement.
{"formula": "CaV4O4(PO4)4", "space_group": "P-1", "property": "Bader charges", "method": {"name": "r²SCAN+U (U = 1 eV on V), with Bader's analysis of the density", "program": "our DFT code", "known_error": "In our tests on over 100 crystals, our DFT code's and VASP's mean charges of an element differed by 0.01 e in the median, and by about 0.3 e at most, in perchlorates, where our DFT code's match a calculation with all the electrons."}, "notes": ["Sites are numbered by element in the order of the structure's list, and are given only where an element's atoms differ by 0.05 e or more.", "A Bader charge is not an oxidation state: in a salt it's usually smaller, and in an alloy it also counts how the atoms share the space.", "Our own script averages the atoms' charges, and gives any maximum of the density on a bond between two like atoms of a non-metal or metalloid to those atoms.", "The remaining notes are on the crystal's structure and ground state.", "r²SCAN+U can choose the wrong magnetic order, or give one to a crystal that really has none.", "A U can give moments to a compound with one d electron that really has none, as it does the metal SrVO₃, and VO₂, whose ions really pair."], "caution": "The crystal's structure or ground state is in some doubt; see the notes after the results.", "structure": {"cell": {"a": 5.214, "b": 7.226, "c": 10.21, "alpha": 70.95, "beta": 76.1, "gamma": 69.73}, "sites": [["Ca", "1a", 0, 0, 0], ["V", "1b", 0, 0, 0.5], ["V", "1e", 0.5, 0.5, 0], ["V", "2i", 0.0746, 0.7043, 0.2836], ["P", "2i", 0.2963, 0.5777, 0.7097], ["P", "2i", 0.4239, 0.0364, 0.2193], ["O", "2i", 0.0062, 0.1946, 0.5736], ["O", "2i", 0.0951, 0.4948, 0.6732], ["O", "2i", 0.2233, 0.6487, 0.0965], ["O", "2i", 0.2211, 0.8073, 0.6377], ["O", "2i", 0.2476, 0.9404, 0.1753], ["O", "2i", 0.2603, 0.5446, 0.8692], ["O", "2i", 0.272, 0.0939, 0.7965], ["O", "2i", 0.3191, 0.0383, 0.3732], ["O", "2i", 0.4009, 0.2507, 0.1202], ["O", "2i", 0.4087, 0.5233, 0.3483]], "relaxed_in": "r²SCAN+U (U = 1 eV on V)", "starting_structure": "a calculated one from the Alexandria database"}, "values": {"mean_charges_e": {"Ca": 1.65, "V": 2.37, "P": 3.9, "O": -1.34}, "charges_of_unlike_sites_e": {"V1": 2.45, "V2": 2.46, "V3": 2.29, "O1": -0.9, "O2": -1.37, "O3": -1.04, "O4": -1.4, "O5": -1.5, "O6": -1.4, "O7": -1.51, "O8": -1.38, "O9": -1.46, "O10": -1.42}, "mean_basin_volumes_Å3": {"Ca": 12.1, "V": 6.6, "P": 2.7, "O": 14.4}}, "ground_state": {"method": "r²SCAN+U", "program": "our DFT code", "energy_above_hull_meV_per_atom": 81, "magnetic_order": "ferromagnetic", "kind_of_order_is_decided_in_this_method": false}, "notes_on_the_results": {"notes": ["The remaining notes are on the crystal's structure and ground state.", "The magnetic order is undecided, since the lowest states are too close to rank with confidence."]}, "run_times": {"this_property": ["Our DFT code, r²SCAN+U single point with Bader charges (29 atoms, 120 k-points, spin-polarised): 88 s on 16 vCPUs (AMD EPYC)."]}}